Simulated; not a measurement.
{"formula": "Mn2TiS4", "space_group": "C2/m", "property": "magnetic ground state among collinear orders", "method": {"name": "r²SCAN", "program": "dft", "known_error": "On insulators without a U in our tests, it told rightly whether a magnet has a net moment or is an antiferromagnet in 124 of 135, missed measured ordered moments by 0.4 μB on average, and gave an order to 9 of 22 that really have none. Its competing phases and elements may have used any of our builds. Put on one zero, their energies agreed within 0.13 meV per atom in nine of ten, but about one magnetic run in fifty ended in another state."}, "notes": ["The moments are spins alone, and a site's is that within a sphere whose radius is about 0.4 of its atom's shortest bond."], "caution": "Some of these results are doubtful; see the notes after them.", "values": {"magnetic_order": "antiferromagnetic", "kind_of_order_is_decided_in_this_method": true, "net_moment_μB_per_formula_unit": 0.0, "site_moments_μB": {"Mn": [4.06, -4.06]}, "list_of_orders": [{"order": "spins opposed in all of the Mn–Mn pairs at 3.42 Å, none at 3.92 Å and none at 5.10 Å (0.1 μB on Ti)", "energy_meV_per_magnetic_atom": -44}, {"order": "the ground state's order (spins opposed in all of the Mn–Mn pairs at 3.42 Å, all at 3.92 Å and all at 5.10 Å)", "energy_meV_per_magnetic_atom": -42}, {"order": "spins opposed in all of the Mn–Mn pairs at 3.42 Å, none at 3.92 Å and all at 5.10 Å (0.1 μB on Ti)", "energy_meV_per_magnetic_atom": -42}, {"order": "spins opposed in all of the Mn–Ti pairs at 3.14 Å, all of the Mn–Mn pairs at 3.42 Å, all at 3.92 Å, all of the Mn–Ti pairs at 4.76 Å and none of the Mn–Mn pairs at 5.10 Å (0.3 μB on Ti)", "energy_meV_per_magnetic_atom": -35}, {"order": "parallel spins (0.6 μB on Ti)", "energy_meV_per_magnetic_atom": 0}]}, "structure": {"cell": {"a": 12.641, "b": 3.553, "c": 6.261, "beta": 116.52}, "sites": [["Mn", "4i", 0.2742, 0, 0.3056], ["Ti", "2a", 0, 0, 0], ["S", "4i", 0.1132, 0, 0.4263], ["S", "4i", 0.3694, 0, 0.0261]], "relaxed_in": "r²SCAN", "starting_structure": "a calculated one from the Open Quantum Materials Database"}, "ground_state": {"method": "r²SCAN", "program": "dft", "energy_above_hull_meV_per_atom": 64}, "notes_on_the_results": {"notes": ["By their coarse meshes of k-points, the list's energies can be several meV off.", "Spins are opposed in all of the Mn–Mn pairs at 3.29 Å and in none at 3.55 Å. The spins form alternating (001) layers, 2.2 to 3.4 Å apart.", "No state is clearly lower than this one, of those found from 19 collinear starts. The list's distances and energies, per Mn, are from rougher runs with fewer k-points, on the structure relaxed from parallel spins. With the two compared states relaxed and with the full k-points, this state lies 56 meV per Mn below parallel spins. The list leaves out further states, from −37 up.", "Calculated moments can open a gap as narrow as this crystal's in one that is really a metal, as r²SCAN's do in TaSe₂, though a real gap may also be wider."]}}